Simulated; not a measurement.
{"formula": "RbFeSe2", "space_group": "C2/c", "property": "orbital make-up of the electronic states", "method": {"name": "r²SCAN+rVV10, with Löwdin's projections of the states", "program": "our DFT code", "known_error": "In our tests on 61 crystals, our DFT code and VASP agreed within 0.05 eV on a centre and 1 point on a share nine times in ten, but another choice of orbitals often changes a share by 10 to 60% of itself, and typically moves a centre by 0.1 eV, or by 0.3 for an early metal's d and 0.7 for a metal's p."}, "notes": ["Our DFT code projects the states on free atoms' orbitals, made orthogonal by Löwdin's method, and our own script averages over energy, so counts and shares are approximate.", "A shell's centre is the mean energy of the middle 80% of its filled states, over all its element's atoms, and its marks are the means around their 10% and 90% points. Its count includes its share of the bonds, so a formally empty shell has one too.", "Energies are from the valence-band top, and states are counted down to −12 eV, or −17 for Rb 4p and Se 4p. A shell may have gaps between its marks, so its centre is a mean and needn't be a level. Weight in a distant band can pull a mark far out, and the centre too.", "The shares of the highest filled and the lowest empty state are means over any states that are degenerate with them. Those within 0.3 eV can differ, since a flatter band nearby can outweigh that state.", "The rest of the states lies in shells that aren't named, such as most elements' outer s, or in no orbital, as between the atoms. Most metals' empty p shells aren't projected on, so their neighbours' counts and shares take in part of that weight.", "These states are calculated without spin–orbit coupling, which would split Rb 4p and Se 4p.", "The remaining notes are on the crystal's structure and ground state.", "Without a U, the gap in r²SCAN+rVV10 of a compound with moments on an open d shell can be several times too narrow.", "r²SCAN+rVV10 can choose the wrong magnetic order, or give one to a crystal that really has none."], "values": {"filled_shells": {"Rb 4p": {"electrons_per_atom": 6.0, "centre_eV": -10.86, "lower_mark_eV": -11.0, "upper_mark_eV": -10.8}, "Fe 3d": {"electrons_per_atom": 6.3, "centre_eV": -3.67, "lower_mark_eV": -4.8, "upper_mark_eV": -1.3}, "Se 4p": {"electrons_per_atom": 4.9, "centre_eV": -2.32, "lower_mark_eV": -4.4, "upper_mark_eV": -0.6}}, "shares_within_0.3_eV_of_the_valence_band_top_percent": {"Se 4p": 83, "Fe 3d": 15, "the rest": 3}, "shares_within_0.3_eV_of_the_conduction_band_bottom_percent": {"Fe 3d": 77, "Se 4p": 17, "the rest": 5}, "shares_of_the_highest_filled_state_percent": {"Se 4p": 85, "Fe 3d": 13, "the rest": 2}, "shares_of_the_lowest_empty_state_percent": {"Fe 3d": 86, "Se 4p": 9, "the rest": 5}}, "structure": {"cell": {"a": 7.384, "b": 11.986, "c": 5.688, "beta": 112.84}, "sites": [["Rb", "4e", 0, 0.141, 0.25], ["Fe", "4e", 0, 0.5025, 0.25], ["Se", "8f", 0.1962, 0.3893, 0.1027]], "relaxed_in": "r²SCAN+rVV10", "starting_structure": "a calculated one from the Materials Project"}, "ground_state": {"method": "r²SCAN+rVV10", "program": "our DFT code", "energy_above_hull_meV_per_atom": 0, "magnetic_order": "antiferromagnetic"}, "notes_on_the_results": {"notes": ["The highest energy at which Rb 4p holds most of the states is −10.73 eV, and the next band begins 5.45 eV above that."]}, "run_times": {"this_property": ["Our DFT code, r²SCAN+rVV10 single point with density of states (8 atoms, 5×5×5 k-mesh, 1,100-point k-mesh for the density of states, spin-polarised): 1.8 min on 16 vCPUs (AMD EPYC)."]}}